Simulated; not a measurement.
{"formula": "C13H18BrClO3", "space_group": "P2_1", "property": "orbital make-up of the electronic states", "method": {"name": "r²SCAN+rVV10, with Löwdin's projections of the states", "program": "our DFT code", "known_error": "In our tests on 61 crystals, our DFT code and VASP agreed within 0.05 eV on a centre and 1 point on a share nine times in ten, but another choice of orbitals often changes a share by 10 to 60% of itself, and typically moves a centre by 0.1 eV, or by 0.3 for an early metal's d and 0.7 for a metal's p."}, "notes": ["Our DFT code projects the states on free atoms' orbitals, made orthogonal by Löwdin's method, and our own script averages over energy, so counts and shares are approximate.", "A shell's centre is the mean energy of the middle 80% of its filled states, over all its element's atoms, and its marks are the means around their 10% and 90% points. Its count includes its share of the bonds, so a formally empty shell has one too.", "Energies are from the valence-band top, and states are counted down to −12 eV. A shell may have gaps between its marks, so its centre is a mean and needn't be a level. Weight in a distant band can pull a mark far out, and the centre too.", "The shares of the highest filled and the lowest empty state are means over any states that are degenerate with them. Those within 0.3 eV can differ, since a flatter band nearby can outweigh that state.", "The rest of the states lies in shells that aren't named, such as most elements' outer s, or in no orbital, as between the atoms.", "These states are calculated without spin–orbit coupling, which would split Br 4p.", "The remaining notes are on the crystal's structure and ground state.", "In a crystal of molecules, the gap in r²SCAN+rVV10 was typically 35 to 45% narrower than by G₀W₀ in our tests."], "caution": "Some of these results are doubtful; see the notes after them.", "structure": {"cell": {"a": 5.907, "b": 12.077, "c": 9.371, "beta": 90.68}, "sites": [["C", "2a", 0.0098, 0.0079, 0.0095], ["C", "2a", 0.0435, 0.3992, 0.1921], ["C", "2a", 0.1205, 0.491, 0.1294], ["C", "2a", 0.1386, 0.5, 0.8601], ["C", "2a", 0.1405, 0.8522, 0.8947], ["C", "2a", 0.2102, 0.6809, 0.2222], ["C", "2a", 0.2546, 0.1355, 0.1276], ["C", "2a", 0.3041, 0.5674, 0.1771], ["C", "2a", 0.3732, 0.0972, 0.6502], ["C", "2a", 0.4015, 0.7568, 0.2711], ["C", "2a", 0.3933, 0.7044, 0.5338], ["C", "2a", 0.4429, 0.5174, 0.3007], ["C", "2a", 0.4681, 0.2081, 0.6012], ["H", "2a", 0.0353, 0.4871, 0.7645], ["H", "2a", 0.0995, 0.3617, 0.291], ["H", "2a", 0.0903, 0.669, 0.3085], ["H", "2a", 0.119, 0.7195, 0.1339], ["H", "2a", 0.137, 0.1631, 0.2094], ["H", "2a", 0.235, 0.5764, 0.8487], ["H", "2a", 0.2537, 0.4298, 0.8709], ["H", "2a", 0.2515, 0.1109, 0.735], ["H", "2a", 0.2511, 0.6473, 0.5219], ["H", "2a", 0.3353, 0.8378, 0.3014], ["H", "2a", 0.3545, 0.066, 0.1687], ["H", "2a", 0.3316, 0.4982, 0.3896], ["H", "2a", 0.3252, 0.7863, 0.5562], ["H", "2a", 0.3677, 0.2028, 0.099], ["H", "2a", 0.4163, 0.5814, 0.086], ["H", "2a", 0.4795, 0.9396, 0.7324], ["H", "2a", 0.5039, 0.1778, 0.3754], ["H", "2a", 0.5183, 0.7698, 0.1828], ["O", "2a", 0.1357, 0.105, 0.9996], ["O", "2a", 0.1684, 0.9148, 0.014], ["O", "2a", 0.257, 0.7716, 0.873], ["Br", "2a", 0.1903, 0.0237, 0.4985], ["Cl", "2a", 0.229, 0.3026, 0.5654]], "relaxed_in": "r²SCAN+rVV10", "starting_structure": "a measured one from the Crystallography Open Database"}, "values": {"filled_shells": {"C 2p": {"electrons_per_atom": 2.8, "centre_eV": -4.11, "lower_mark_eV": -8.3, "upper_mark_eV": -1.1}, "H 1s": {"electrons_per_atom": 0.7, "centre_eV": -4.47, "lower_mark_eV": -10.1, "upper_mark_eV": -1.5}, "O 2p": {"electrons_per_atom": 4.5, "centre_eV": -3.04, "lower_mark_eV": -7.9, "upper_mark_eV": -0.2}, "Br 4p": {"electrons_per_atom": 5.1, "centre_eV": -0.97, "lower_mark_eV": -4.0, "upper_mark_eV": -0.2}, "Cl 3p": {"electrons_per_atom": 5.2, "centre_eV": -1.47, "lower_mark_eV": -4.8, "upper_mark_eV": -0.4}}, "shares_within_0.3_eV_of_the_valence_band_top_percent": {"Br 4p": 37, "O 2p": 32, "C 2p": 20, "Cl 3p": 6, "H 1s": 4, "the rest": 2}, "shares_within_0.3_eV_of_the_conduction_band_bottom_percent": {"C 2p": 73, "O 2p": 17, "H 1s": 3, "Br 4p": 1, "the rest": 6}, "shares_of_the_highest_filled_state_percent": {"O 2p": 52, "C 2p": 20, "Br 4p": 17, "H 1s": 5, "Cl 3p": 4, "the rest": 2}, "shares_of_the_lowest_empty_state_percent": {"C 2p": 73, "O 2p": 16, "H 1s": 3, "Br 4p": 1, "the rest": 7}}, "ground_state": {"method": "r²SCAN+rVV10", "program": "our DFT code", "energy_above_hull_meV_per_atom": 161, "magnetic_order": "none"}, "notes_on_the_results": {"notes": ["What a shell has below the lowest energy that is counted, as in the 2s bands of N, O and F, is left out, so its count can be short. That limit may run through a band here, so the marks and centres of H 1s may depend on it."]}, "run_times": {"this_property": ["Our DFT code, r²SCAN+rVV10 single point with density of states (72 atoms, 45 k-points, 300-point k-mesh for the density of states): 5.3 min on 16 vCPUs (Intel Xeon)."]}}